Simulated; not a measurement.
{"formula": "Y6Ge2TeS3", "space_group": "C2/m", "property": "relaxed structure and formation energy", "method": {"name": "r²SCAN", "program": "dft", "known_error": "On compounds other than oxides and halides in our tests, it missed measured formation enthalpies by 0.06 eV per atom and volumes by 1.6% on average. Its competing phases and elements may have used any of our builds. Put on one zero, their energies agreed within 0.13 meV per atom in nine of ten, but about one magnetic run in fifty ended in another state."}, "notes": ["A learned potential took the relaxation's first steps, and DFT finished it. No distortion of lower symmetry was looked for, except any that an order of spins or orbitals brings, so the crystal may be unstable against one.", "The values with spin–orbit coupling rest on a further run, with no atom moved. All the others leave it out.", "The hull is built from a list of measured and predicted phases of these elements, in the same method. Most of those were relaxed by a learned potential and then loosely by DFT, which in a few left the potential's cell as it was.", "In our tests the cohesive energies of 22 transition metals missed by 0.4 eV per atom on average, and a compound carries its elements' errors in proportion.", "The states at the Fermi level are averaged over about 0.1 eV.", "A label such as Y1 counts that element's sites, in the structure's order.", "The formation energy is relative to hcp Y (ferromagnetic in r²SCAN, unlike the real metal; the moments lower that metal by about 40 meV per Y atom), diamond Ge, trigonal Te and orthorhombic S₈.", "Our list of phases has no other structure of this formula, so none was compared."], "values": {"formation_energy_eV_per_atom": -1.783, "energy_above_hull_meV_per_atom": 52, "cohesive_energy_eV_per_atom": 5.42, "band_gap_eV": 0.0, "states_at_fermi_level_per_eV_per_atom": 0.28, "unenhanced_sommerfeld_coefficient_mJ_per_K2_per_mol_of_atoms": 0.65, "density_g_per_cm3": 5.18, "volume_Å3_per_atom": 24.13, "magnetic_order": "none", "formation_energy_with_spin_orbit_eV_per_atom": -1.782, "band_gap_with_spin_orbit_eV": 0.0, "states_at_fermi_level_with_spin_orbit_per_eV_per_atom": 0.28, "dimensions_of_bonding": 3, "is_polar": false, "nearest_neighbours_Å": {"Y–S": 2.75, "Y–Ge": 2.82, "Y–Te": 3.03}, "neighbours": {"Y1": "3 Ge (1 at 2.86 and 2 at 2.88 Å) and 3 S (1 at 2.91 and 2 at 2.93 Å)", "Y2": "3 S (1 at 2.80 and 2 at 2.94 Å), 2 Ge at 2.84 Å and 1 Te at 3.03 Å [YS₃Te, with angles of 85, 88, 93 and 176°]", "Y3": "3 S (2 at 2.75 and 1 at 2.91 Å), 1 Ge at 2.82 Å, 2 Te at 3.04 Å and 1 Y at 3.69 Å", "Ge": "6 Y at 2.82 to 2.88 Å [octahedron, angles 88 to 95°]", "Te": "6 Y (2 at 3.03 and 4 at 3.04 Å) [TeY₆ octahedron, angles 84 to 96°]", "S1": "6 Y (4 at 2.75 and 2 at 2.91 Å) [SY₆ octahedron, angles 84 to 96°]", "S2": "6 Y at 2.80 to 2.94 Å [SY₆ octahedron, angles 87 to 98°]"}, "lowest_mixture_of_other_formulas": [{"formula": "Y3GeS2", "space_group": "Immm", "share_of_atoms": 0.75, "formation_energy_eV_per_atom": -1.944, "structure_is_by_analogy": true}, {"formula": "Y3GeTe2", "space_group": "C2/m", "share_of_atoms": 0.25, "formation_energy_eV_per_atom": -1.51, "structure_is_by_analogy": true}], "energy_above_that_mixture_meV_per_atom": 52}, "structure": {"cell": {"a": 17.722, "b": 4.083, "c": 8.196, "beta": 102.44}, "sites": [["Y", "4i", 0.1681, 0, 0.5817], ["Y", "4i", 0.1747, 0, 0.0975], ["Y", "4i", 0.4964, 0, 0.7236], ["Ge", "4i", 0.3335, 0, 0.6661], ["Te", "2a", 0, 0, 0], ["S", "2c", 0, 0, 0.5], ["S", "4i", 0.3362, 0, 0.1644]], "relaxed_in": "r²SCAN", "before_relaxation": {"source": "a calculated one from the Alexandria database", "space_group": "C2/m", "cell": {"a": 17.75, "b": 4.088, "c": 8.212, "beta": 102.47}, "sites": [["Y", "4i", 0.1674, 0, 0.5828], ["Y", "4i", 0.1749, 0, 0.0959], ["Y", "4i", 0.4968, 0, 0.7232], ["Ge", "4i", 0.3332, 0, 0.6661], ["Te", "2a", 0, 0, 0], ["S", "2c", 0, 0, 0.5], ["S", "4i", 0.3364, 0, 0.1645]]}}, "notes_on_the_results": {"notes": ["Through its 3 S, Y1 shares edges with 3 Y, and corners with 9 Y (Y–S–Y 88 to 180°). Through its 1 Te and 3 S, Y2 shares edges with 5 Y, and corners with 10 Y (Y–S/Te–Y 87 to 180°). Through its 2 Te and 3 S, Y3 shares edges with 8 Y, and corners with 9 Y (Y–S/Te–Y 87 to 180°). That count leaves out Ge.", "No lower state came from starting with parallel spins."]}, "run_times": {"relaxation_and_ground_state": ["The learned potential PET-MAD, first guess at the structure, which DFT may not use (12 atoms): 17 s on 4 vCPUs (AMD EPYC).", "r²SCAN single point, 2 runs (12 atoms): 13 s (135 k-points, light settings) and 15 s (36 k-points, spin-polarised) on 4 vCPUs (AMD EPYC).", "r²SCAN single point, 3 runs (12 atoms): from 10 s (135 k-points, spin-polarised, light settings) to 11 s (288 k-points) on 16 vCPUs (AMD EPYC), summing to 32 s.", "r²SCAN relaxation (12 atoms, 162 k-points, 5 steps): 15 s on 16 vCPUs (AMD EPYC).", "r²SCAN single point with band energies (12 atoms, 160 k-points, bands at 225 k-points): 20 s on 16 vCPUs (AMD EPYC).", "r²SCAN single point with density of states (12 atoms, 80 k-points, 640-point k-mesh for the density of states): 15 s on 16 vCPUs (AMD EPYC).", "r²SCAN+SOC single point with density of states (12 atoms, 80 k-points, 640-point k-mesh for the density of states): 53 s on 16 vCPUs (AMD EPYC).", "Together these used 39 vCPU-minutes."]}}